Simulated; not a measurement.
{"material": "amorphous SiO₂/largely crystalline HfO₂ with an oxide layer of 75% La and 25% Nb", "family": "dipole layers between amorphous silica and largely crystalline hafnia", "design": {"dopant": "Nb", "codopant": "La", "share": 75}, "added_cations_1e14_per_cm2": {"La": 5.44, "Nb": 1.81}, "method": "Learned potentials made this structure. NEP89 quenched the two films, and PET-MAD relaxed them, and then, with every mass set to 25 u, melted the middle of the stack at 5000 K, held it at 3200 K for 4.5 ps, cooled it to 1400 K in 9 ps and then to 100 K, and relaxed it. r²SCAN at 500 eV (PAW, Γ point, dipole correction) then relaxed it for up to 12 steps, towards 0.12 eV/Å. Atoms tagged 0 stayed where the potentials put them, and those tagged 2 moved as one body. The undoped stacks' and crystalline oxides' values were calculated beforehand in the DFT code, with the same PAW files. A threshold shift is the vacuum step of a blank, which is the same stack with a layer of HfO₂, less this stack's.", "check_against_measurements": "This method missed its check: for six elements, differences between mean shifts were 0.32 V off, where 0.25 was allowed and predicting no change gives 0.44. That supports a large change's direction, and not its size. The other quantities are unchecked. No measured shift was compared for Nb.", "limits": "There is no silicon channel, gate metal or fixed charge, and the layer was put at the interface by hand. The potentials have no explicit long-range electrostatics. PET-MAD's energies favour large dipoles more than r²SCAN's do, so it probably exaggerates differences between layers. The slab's free faces can set its gap. The melt's height is fixed by an assumed volume for each oxide, which the added thickness mostly repeats.", "note": "This is one small glass. Its step scatters from glass to glass by 0.6 to 1.2 V, depending on the layer, so only the mean of many is a prediction. A state's shares are as the DFT code divides it among the atoms, and another division would give other shares.", "zero_of_the_shifts": "The blank only adds HfO₂ to HfO₂, which should shift nothing, yet its vacuum step lies 0.26 ± 0.05 V from that of the stack with no layer, for an unknown cause. So the zero of these shifts is unsure by about that much, and those from the blank were mostly more negative than the measured ones.", "threshold_shift_of_all_cells_V": {"mean": -0.548, "standard_error": 0.065, "cells": 128, "mean_from_the_stack_with_no_layer": -0.283}, "r2SCAN": {"vacuum_step_hafnia_less_silica_eV": -0.096, "slab_gap_eV": 4.198, "highest_filled_state_shares": {"O": 0.95, "Si": 0.0, "Hf": 0.05, "La": 0.0, "Nb": 0.0}, "lowest_empty_state_shares": {"O": 0.32, "Si": 0.0, "Hf": 0.05, "La": 0.1, "Nb": 0.54}, "threshold_shift_V": -1.759, "largest_force_left_eV_per_angstrom": 0.091, "dopants": {"La": {"effective_coordination_number": 5.53, "oxygen_bond_angstrom": 2.433, "share_of_its_oxygens_on_Si": 0.36, "share_of_its_oxygens_on_Hf": 0.44}, "Nb": {"effective_coordination_number": 4.13, "oxygen_bond_angstrom": 1.896, "share_of_its_oxygens_on_Si": 0.11, "share_of_its_oxygens_on_Hf": 0.56}}, "Si_O_Si_bridges": 44, "oxygens_on_one_Si": 8, "O_O_bonds": 0}, "structure_from_the_learned_potentials": {"cell_angstrom": [10.5, 10.5, 30.0], "elements": "O O O O O O O O O O Si O O Si O Si O Si Si Si O O Si O Si Si O O O O O O O O O Si Si Si Si O O O O Si Si Si Si O O O O O O Si O Si Si Si O Si Si O O O Si O O O O O O O Hf O O Hf O O O Hf Hf O Hf O Hf Hf Hf Hf O Hf O O Hf O O O Hf Hf Hf O O O O O O O O O O O O Hf Hf O Hf Hf O O O Hf O O Hf O O O O O Hf O O O O O O Hf O O Hf O O O O Hf O O O La O O La O O Nb O La O La Nb La O O O O O La", "tags": "0000001010011001100101110011100000010111111100110101001010111010101111111112112222111122112121221122222111122212112212111111212121221221221122221111111111111111111111", "positions_angstrom": [[5.554, 1.892, 6.41], [6.562, 4.452, 5.902], [10.26, 9.547, 7.848], [0.335, 1.472, 8.966], [4.855, 10.169, 7.775], [3.696, 0.195, 5.434], [8.192, 0.689, 14.76], [0.95, 10.071, 5.521], [1.176, 7.819, 12.09], [6.982, 8.707, 7.876], [5.445, 3.518, 6.704], [4.926, 7.302, 14.615], [4.412, 0.88, 11.596], [2.313, 3.588, 6.338], [0.058, 5.784, 8.113], [4.293, 6.256, 9.469], [4.944, 8.941, 12.587], [0.138, 5.9, 6.499], [1.889, 1.726, 8.57], [8.022, 9.876, 13.877], [4.656, 7.613, 8.68], [3.014, 5.668, 8.587], [5.056, 8.86, 14.21], [7.933, 4.028, 10.093], [2.177, 0.62, 5.894], [10.296, 10.442, 9.176], [7.023, 3.668, 12.547], [2.429, 1.752, 12.943], [6.882, 1.636, 10.682], [8.821, 9.131, 5.817], [3.919, 3.954, 6.246], [5.776, 3.847, 8.294], [0.394, 7.495, 6.149], [2.238, 0.575, 7.502], [6.264, 9.827, 5.634], [4.524, 9.8, 11.286], [7.304, 8.705, 6.262], [3.165, 1.96, 11.541], [1.422, 5.93, 9.088], [2.056, 5.441, 12.923], [8.792, 0.006, 9.782], [5.787, 5.641, 9.923], [3.124, 9.16, 10.776], [2.582, 4.972, 11.472], [7.601, 5.665, 6.344], [6.919, 4.729, 9.098], [8.157, 0.674, 11.093], [6.621, 9.273, 14.526], [7.612, 5.646, 7.967], [3.648, 6.179, 11.006], [9.173, 5.46, 5.898], [8.992, 2.006, 11.681], [2.057, 3.175, 7.886], [10.387, 9.056, 6.305], [0.664, 9.775, 10.362], [5.102, 0.3, 6.29], [8.885, 7.139, 14.246], [5.566, 8.991, 8.64], [1.342, 4.963, 10.405], [1.63, 8.551, 10.726], [7.68, 2.948, 11.302], [7.103, 7.134, 5.807], [10.4, 6.454, 14.05], [1.957, 2.213, 5.472], [1.34, 6.859, 13.387], [1.336, 4.87, 5.988], [5.675, 9.492, 10.169], [9.144, 8.748, 14.136], [3.483, 3.618, 11.514], [1.457, 7.488, 9.515], [2.632, 1.704, 10.007], [7.868, 10.121, 12.275], [4.706, 2.93, 19.387], [6.706, 9.428, 18.794], [8.31, 6.878, 20.934], [1.31, 7.196, 23.034], [8.042, 4.345, 17.043], [10.061, 3.901, 18.774], [8.31, 5.83, 24.509], [10.06, 4.531, 24.138], [4.813, 1.947, 23.037], [4.813, 5.827, 24.506], [9.987, 5.381, 20.417], [8.364, 1.648, 20.602], [1.429, 2.875, 19.156], [8.324, 8.161, 19.378], [6.558, 9.78, 24.136], [6.563, 4.534, 24.136], [6.605, 6.903, 18.935], [6.634, 0.341, 20.415], [6.559, 8.307, 22.744], [1.238, 6.902, 20.819], [1.31, 1.945, 23.038], [1.263, 4.375, 20.622], [1.309, 8.636, 24.559], [8.308, 0.578, 24.513], [4.755, 8.186, 19.214], [10.088, 0.28, 20.343], [10.058, 9.781, 24.137], [3.061, 3.056, 22.752], [10.061, 3.057, 22.75], [8.307, 8.636, 24.556], [4.814, 3.387, 24.563], [8.321, 9.615, 20.764], [1.281, 9.628, 20.643], [4.849, 6.937, 20.896], [5.398, 1.879, 15.788], [4.807, 0.578, 24.508], [10.06, 8.307, 22.746], [3.06, 8.308, 22.746], [3.132, 6.851, 19.022], [8.31, 7.195, 23.031], [3.016, 5.498, 20.463], [9.998, 9.204, 18.883], [4.809, 7.195, 23.032], [3.062, 4.531, 24.139], [1.304, 1.668, 20.881], [1.311, 5.826, 24.507], [3.16, 1.585, 18.947], [6.473, 5.522, 20.455], [4.861, 9.696, 20.59], [4.773, 4.379, 20.838], [1.318, 8.126, 19.144], [3.015, 9.323, 18.884], [8.311, 3.388, 24.563], [2.254, 7.58, 14.469], [10.058, 5.778, 22.551], [6.33, 1.665, 18.821], [8.31, 1.944, 23.038], [4.85, 1.672, 20.957], [1.31, 3.385, 24.566], [3.053, 0.529, 22.552], [6.024, 4.705, 14.8], [3.06, 5.78, 22.552], [10.056, 0.529, 22.553], [3.034, 0.215, 20.426], [4.81, 8.635, 24.56], [6.558, 0.529, 22.552], [7.998, 3.122, 18.685], [9.885, 6.647, 18.837], [1.307, 0.576, 24.511], [6.562, 5.779, 22.549], [6.563, 3.058, 22.749], [3.059, 9.782, 24.137], [1.478, 7.528, 17.11], [7.829, 6.662, 13.145], [4.106, 9.85, 15.05], [5.82, 5.755, 12.864], [0.912, 0.567, 15.68], [9.896, 3.176, 15.45], [10.201, 5.3, 16.707], [8.473, 6.694, 15.756], [4.747, 8.004, 17.141], [3.141, 7.351, 16.201], [8.46, 1.67, 17.236], [6.181, 5.904, 16.657], [8.174, 4.385, 20.404], [7.552, 3.005, 14.902], [10.428, 1.76, 16.608], [3.064, 1.49, 15.143], [3.104, 4.11, 18.926], [0.147, 1.282, 18.619], [3.487, 5.636, 16.299], [1.442, 2.878, 17.021], [6.176, 4.236, 18.739], [6.492, 0.226, 16.69]]}, "structure_after_r2SCAN": {"cell_angstrom": [10.5, 10.5, 30.0], "elements": "O O O O O O O O O O Si O O Si O Si O Si Si Si O O Si O Si Si O O O O O O O O O Si Si Si Si O O O O Si Si Si Si O O O O O O Si O Si Si Si O Si Si O O O Si O O O O O O O Hf O O Hf O O O Hf Hf O Hf O Hf Hf Hf Hf O Hf O O Hf O O O Hf Hf Hf O O O O O O O O O O O O Hf Hf O Hf Hf O O O Hf O O Hf O O O O O Hf O O O O O O Hf O O Hf O O O O Hf O O O La O O La O O Nb O La O La Nb La O O O O O La", "tags": "0000001010011001100101110011100000010111111100110101001010111010101111111112112222111122112121221122222111122212112212111111212121221221221122221111111111111111111111", "positions_angstrom": [[5.554, 1.892, 6.41], [6.562, 4.452, 5.902], [10.26, 9.547, 7.848], [0.335, 1.472, 8.966], [4.855, 10.169, 7.775], [3.696, 0.195, 5.434], [8.178, 0.769, 14.669], [0.95, 10.071, 5.521], [1.207, 7.843, 12.067], [6.982, 8.707, 7.876], [5.445, 3.518, 6.704], [4.968, 7.335, 14.567], [4.435, 0.91, 11.583], [2.313, 3.588, 6.338], [0.058, 5.784, 8.113], [4.288, 6.253, 9.462], [4.928, 8.954, 12.552], [0.138, 5.9, 6.499], [1.889, 1.726, 8.57], [8.021, 9.94, 13.812], [4.656, 7.613, 8.68], [3.011, 5.674, 8.574], [5.069, 8.891, 14.173], [7.988, 4.041, 10.036], [2.177, 0.62, 5.894], [10.296, 10.442, 9.176], [7.089, 3.729, 12.485], [2.402, 1.757, 12.888], [6.891, 1.689, 10.634], [8.821, 9.131, 5.817], [3.919, 3.954, 6.246], [5.776, 3.847, 8.294], [0.394, 7.495, 6.149], [2.238, 0.575, 7.502], [6.264, 9.827, 5.634], [4.525, 9.83, 11.264], [7.304, 8.705, 6.262], [3.171, 1.973, 11.516], [1.423, 5.947, 9.084], [2.06, 5.469, 12.913], [8.775, 0.013, 9.733], [5.788, 5.641, 9.914], [3.13, 9.202, 10.725], [2.579, 4.986, 11.468], [7.601, 5.665, 6.344], [6.919, 4.729, 9.098], [8.146, 0.7, 11.038], [6.631, 9.327, 14.471], [7.612, 5.646, 7.967], [3.648, 6.189, 10.994], [9.173, 5.46, 5.898], [9.02, 2.008, 11.61], [2.057, 3.175, 7.886], [10.387, 9.056, 6.305], [0.653, 9.781, 10.363], [5.102, 0.3, 6.29], [8.907, 7.232, 14.181], [5.566, 8.991, 8.64], [1.337, 4.991, 10.404], [1.644, 8.571, 10.702], [7.729, 2.978, 11.255], [7.103, 7.134, 5.807], [10.42, 6.525, 14.034], [1.957, 2.213, 5.472], [1.368, 6.901, 13.375], [1.336, 4.87, 5.988], [5.685, 9.509, 10.158], [9.173, 8.84, 14.054], [3.474, 3.632, 11.48], [1.47, 7.509, 9.491], [2.662, 1.695, 9.98], [7.828, 10.152, 12.21], [4.685, 3.014, 19.286], [6.696, 9.519, 18.698], [8.296, 6.953, 20.831], [1.293, 7.261, 22.926], [8.024, 4.444, 16.958], [10.04, 3.984, 18.676], [8.293, 5.895, 24.402], [10.043, 4.596, 24.031], [4.796, 2.012, 22.929], [4.796, 5.892, 24.398], [9.968, 5.452, 20.32], [8.35, 1.729, 20.493], [1.409, 2.954, 19.056], [8.312, 8.243, 19.29], [6.541, 9.844, 24.028], [6.546, 4.599, 24.029], [6.595, 6.99, 18.844], [6.618, 0.424, 20.314], [6.542, 8.372, 22.636], [1.231, 6.973, 20.707], [1.292, 2.01, 22.93], [1.244, 4.451, 20.517], [1.292, 8.701, 24.451], [8.291, 0.643, 24.406], [4.752, 8.272, 19.129], [10.072, 0.356, 20.241], [10.041, 9.846, 24.029], [3.044, 3.121, 22.645], [10.043, 3.122, 22.643], [8.29, 8.701, 24.448], [4.797, 3.452, 24.456], [8.303, 9.692, 20.671], [1.263, 9.701, 20.539], [4.828, 7.012, 20.788], [5.337, 1.937, 15.744], [4.79, 0.642, 24.401], [10.043, 8.372, 22.639], [3.043, 8.373, 22.639], [3.133, 6.933, 18.894], [8.293, 7.26, 22.924], [2.996, 5.579, 20.35], [9.98, 9.29, 18.786], [4.792, 7.26, 22.924], [3.044, 4.596, 24.031], [1.29, 1.739, 20.772], [1.294, 5.891, 24.4], [3.142, 1.66, 18.837], [6.45, 5.597, 20.356], [4.846, 9.78, 20.482], [4.751, 4.454, 20.738], [1.29, 8.209, 19.05], [2.994, 9.402, 18.776], [8.294, 3.453, 24.456], [2.298, 7.623, 14.437], [10.04, 5.843, 22.444], [6.317, 1.748, 18.727], [8.293, 2.009, 22.931], [4.828, 1.749, 20.847], [1.292, 3.45, 24.459], [3.036, 0.594, 22.445], [6.042, 4.782, 14.708], [3.043, 5.845, 22.445], [10.039, 0.594, 22.446], [3.012, 0.295, 20.318], [4.793, 8.7, 24.452], [6.54, 0.594, 22.445], [7.976, 3.212, 18.594], [9.868, 6.73, 18.747], [1.29, 0.641, 24.403], [6.545, 5.844, 22.441], [6.546, 3.123, 22.642], [3.042, 9.847, 24.029], [1.425, 7.56, 17.028], [7.89, 6.738, 13.054], [4.116, 9.873, 15.009], [5.863, 5.84, 12.808], [0.843, 0.636, 15.593], [9.883, 3.283, 15.355], [10.18, 5.404, 16.63], [8.457, 6.823, 15.687], [4.768, 8.11, 17.058], [3.134, 7.417, 16.201], [8.43, 1.774, 17.12], [6.173, 6.0, 16.579], [8.15, 4.464, 20.306], [7.556, 3.084, 14.845], [10.392, 1.853, 16.516], [3.036, 1.497, 15.106], [3.081, 4.192, 18.827], [0.112, 1.37, 18.52], [3.528, 5.716, 16.26], [1.423, 2.954, 16.927], [6.152, 4.323, 18.643], [6.461, 0.297, 16.613]]}, "run_times": ["melt and quench of 2 cells with the learned potential PET-MAD, 64 runs (166 atoms): 2,450 to 6,468 s each on 4 vCPUs (AMD EPYC, Intel Xeon).", "r²SCAN relaxation, 128 runs (166 atoms): 124 to 1,191 s each on 16 vCPUs (AMD EPYC, Intel Xeon).", "HSE06 single point, 4 runs (166 atoms): 526 to 824 s each on 16 vCPUs (AMD EPYC, Intel Xeon)."]}